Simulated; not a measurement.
{"formula": "YMgGa3", "space_group": "I-4m2", "property": "Bader charges", "method": {"name": "r²SCAN, with Bader's analysis of the density", "program": "our DFT code", "known_error": "In our tests on over 100 crystals, our DFT code's and VASP's mean charges of an element differed by 0.01 e in the median, and by about 0.3 e at most, in perchlorates, where our DFT code's match a calculation with all the electrons."}, "notes": ["Sites are numbered by element in the order of the structure's list, and are given only where an element's atoms differ by 0.05 e or more.", "A Bader charge is not an oxidation state: in a salt it's usually smaller, and in an alloy it also counts how the atoms share the space.", "Our own script averages the atoms' charges, and gives any maximum of the density on a bond between two like atoms of a non-metal or metalloid to those atoms.", "Electrons between the atoms, as in an electride, count as an atom's unless the density has a maximum there."], "values": {"mean_charges_e": {"Y": 1.6, "Mg": 1.54, "Ga": -1.05}, "charges_of_unlike_sites_e": {"Ga1": -0.64, "Ga2": -1.25}, "mean_basin_volumes_Å3": {"Y": 17.8, "Mg": 6.2, "Ga": 24.9}}, "structure": {"cell": {"a": 4.165, "c": 11.369}, "sites": [["Y", "2a", 0, 0, 0], ["Mg", "2c", 0, 0.5, 0.25], ["Ga", "2d", 0, 0.5, 0.75], ["Ga", "4e", 0, 0, 0.3938]], "relaxed_in": "r²SCAN", "starting_structure": "a calculated one from the Alexandria database"}, "ground_state": {"method": "r²SCAN", "program": "our DFT code", "energy_above_hull_meV_per_atom": 69, "magnetic_order": "none"}, "notes_on_the_results": {"notes": ["The remaining notes are on the crystal's structure and ground state.", "Another structure of this formula, one from Alexandria in space group Cmcm, lies 62 meV per atom below the crystal."]}, "run_times": {"this_property": ["Our DFT code, r²SCAN single point with Bader charges (5 atoms, 864 k-points): 31 s on 4 vCPUs (Intel Xeon)."]}}